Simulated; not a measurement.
{"material": "amorphous Ge₁₉Te₄₄S₃₇", "nominal_atomic_percent": {"Ge": 19.0, "S": 37.0, "Te": 44.0}, "how_its_cells_were_made": "A learned potential (a NEP) cooled 6 melts of about 100 atoms (starting temperature 1200 K) at 0.7 K/ps, under 0.3 GPa, and another, PET-MAD, annealed them. VASP, in r²SCAN+rVV10 without spin, then relaxed each glass's atoms and volume at 0 K. The melts were cooled under a load, which was chosen to bring six trial glasses near their measured densities. So fast a quench leaves more disorder than a real glass has, and the composition may really crystallise or unmix.", "caution": "Some of these results are doubtful; see the notes after them.", "cell": "Number 4 of 6. One cell's values scatter about the glass's.", "atoms_in_the_cell": {"Ge": 19, "S": 37, "Te": 44}, "structure": {"method": "A learned potential's quench, last relaxed in r²SCAN+rVV10 by our DFT code.", "cubic_cell_side_angstrom": 14.659, "positions_angstrom": {"Ge": [[6.45, 14.43, 13.59], [4.06, 7.25, 0.68], [10.44, 2.37, 5.86], [6.78, 0.77, 2.31], [8.58, 14.48, 7.13], [5.35, 13.93, 5.45], [6.77, 5.26, 10.43], [3.89, 10.73, 5.39], [11.56, 8.61, 11.81], [9.92, 11.62, 11.43], [6.54, 11.18, 12.66], [3.67, 9.13, 2.91], [9.09, 9.32, 14.1], [9.49, 0.58, 0.29], [4.49, 12.94, 10.76], [9.12, 3.42, 2.6], [3.48, 12.79, 7.97], [8.86, 2.85, 8.91], [5.04, 5.25, 13.36]], "S": [[2.61, 10.88, 7.2], [5.88, 11.75, 5.63], [5.52, 12.55, 8.81], [7.13, 5.52, 12.64], [7.22, 2.6, 3.5], [8.51, 0.28, 12.96], [10.27, 7.55, 13.32], [5.07, 14.36, 3.28], [9.51, 2.8, 0.5], [2.85, 11.14, 3.45], [9.91, 0.26, 5.41], [4.43, 8.61, 4.96], [8.82, 3.59, 6.79], [5.1, 5.29, 0.94], [5.2, 9.08, 1.3], [10.31, 9.71, 10.32], [8.58, 14.17, 2.02], [3.28, 14.24, 6.27], [11.01, 3.02, 3.81], [7.1, 9.09, 13.08], [9.27, 0.67, 9.07], [3.71, 7.08, 13.15], [4.43, 3.38, 12.42], [6.86, 3.1, 9.84], [5.14, 0.15, 11.8], [4.66, 5.99, 10.03], [2.31, 7.59, 2.05], [5.69, 1.28, 0.41], [11.43, 14.34, 14.44], [6.39, 12.41, 14.51], [2.45, 13.35, 9.87], [7.74, 12.12, 11.02], [6.54, 0.67, 6.69], [8.76, 12.29, 7.5], [10.11, 11.26, 13.64], [11.3, 13.12, 10.86], [4.44, 11.03, 11.89]], "Te": [[13.69, 9.5, 6.61], [13.57, 3.06, 13.43], [13.11, 10.35, 13.24], [0.76, 4.43, 9.63], [12.54, 5.05, 1.57], [2.57, 2.59, 8.69], [1.86, 14.19, 13.79], [13.95, 13.05, 2.54], [14.1, 11.14, 8.99], [13.98, 0.36, 6.16], [12.13, 8.27, 4.19], [11.09, 11.28, 2.16], [4.04, 4.36, 7.13], [14.02, 6.6, 14.45], [1.33, 3.91, 0.46], [10.79, 4.05, 10.27], [11.79, 1.78, 11.54], [6.79, 6.08, 3.93], [7.85, 8.17, 5.4], [8.81, 9.57, 1.99], [8.6, 6.65, 9.23], [1.52, 1.46, 2.05], [9.17, 11.63, 5.22], [12.94, 6.99, 10.25], [7.07, 8.95, 9.38], [1.04, 12.01, 0.53], [13.28, 0.7, 1.07], [14.18, 13.61, 12.26], [11.95, 11.76, 5.23], [13.72, 6.04, 3.85], [0.96, 3.03, 4.29], [12.62, 2.41, 7.35], [8.97, 5.99, 2.25], [3.71, 3.27, 4.65], [0.91, 9.12, 12.81], [10.26, 7.32, 6.18], [14.05, 0.7, 10.18], [14.35, 5.25, 7.17], [12.87, 9.0, 1.12], [1.12, 7.61, 6.82], [4.98, 7.64, 8.27], [12.46, 13.14, 7.72], [0.66, 8.49, 10.09], [1.93, 3.05, 12.54]]}}, "density": {"method": "The volume that VASP's r²SCAN+rVV10 gave after the learned potential's quench.", "known_error": "It was about 4% under the measured density in 32 chalcogenide glasses and films.", "g_per_cm3": 4.31}, "thermal_conductivity": {"method": "Calculated by the harmonic theory of Allen and Feldman, in r²SCAN+rVV10 without spin, by our plane-wave PAW DFT code. That relaxed the cell's atoms again at its volume, to 0.003 eV/Å, and found its force constants by perturbation theory, at 300 eV and Γ. They were interpolated to 4×4×4 wavevectors, with the long-ranged forces of the Born charges. A mode's diffusivity sums its couplings to the others by the heat flux, and we gave that sum's delta function a Gaussian's standard deviation of 0.42 meV, which is four spacings of the lower half of the modes. The modes have Bose–Einstein statistics, and the structure is frozen at every temperature. Anharmonicity, the long free paths of sound waves, any electrons' heat and a film's interfaces are left out.", "known_error": "It usually reads low, and it failed its check on changes. For about 35 chalcogenide glasses and films at room temperature, it gave a median of about 0.75 of the measured value, and 0.6 to 1.15 for eight in ten. Most bulk selenides read about 0.7, as did Ge₂Sb₂Te₅, the best-measured film, while one laboratory's films and two Te-rich glasses mostly read high. It followed the changes among bulk Ge–Ga–Se glasses, but among like tellurides it did worse than assuming none. Other temperatures are unchecked, and many such glasses soften or crystallise below 600 K.", "at_300_k_w_per_m_k": 0.142, "along_x_y_and_z_at_300_k_w_per_m_k": [0.0883, 0.131, 0.205], "by_temperature_w_per_m_k": {"100 K": 0.124, "150 K": 0.133, "200 K": 0.138, "250 K": 0.14, "300 K": 0.142, "400 K": 0.143, "500 K": 0.144, "600 K": 0.144}}, "dielectric_response": {"method": "Perturbation theory in r²SCAN+rVV10 by our DFT code, on one shifted k-point, with the ions' part from the harmonic modes at Γ. One soft mode can dominate that part in a cell.", "known_error": "These weren't checked against measurements, and defect levels in a quenched cell's gap can inflate them. In 99 chalcogenide cells the electronic constant was a median 6% above that of a method in VASP, and the static one 9%. In this cell, the program warned that the k-points may be too few for this response.", "electronic_dielectric_constant": 10.1, "static_dielectric_constant": 23.3, "mean_born_charges_e": {"Ge": 2.78, "S": -1.58, "Te": 0.13}}, "notes_on_the_results": {"caution": ["Some or all of this glass's cells have partly unmixed, into domains about as wide as a cell. So the values can depend on the cell's size, and needn't be a uniform glass's. "]}, "run_times": ["r²SCAN+rVV10 relaxation, perturbation theory with a field and Allen–Feldman sums in our DFT code (100 atoms): 824 s on 16 vCPUs (AMD EPYC)."]}